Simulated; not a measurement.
{"material": "amorphous In₈₆Zn₁₄ oxide", "nominal_atomic_percent": {"In": 35.39, "O": 58.85, "Zn": 5.76}, "how_its_cells_were_made": "The learned potential PET-MAD-S 1.6 cooled 6 melts of about 102 atoms (starting temperature 3200 to 3400 K) at 71 to 640 K/ps, with its pressure corrected to DFT's, to 45% of their starting temperature, and then to 300 K in a few ps. VASP, in r²SCAN+rVV10 without spin, then relaxed each glass's atoms and volume at 0 K. Springs kept the hot anions from pairing. So fast a quench leaves more disorder than a real glass has, and the composition may really crystallise or unmix.", "cell": "Number 5 of 6. One cell's values scatter about the glass's.", "atoms_in_the_cell": {"In": 36, "O": 59, "Zn": 5}, "structure": {"method": "A learned potential's quench, last relaxed in r²SCAN+rVV10 by our DFT code.", "cubic_cell_side_angstrom": 10.902, "positions_angstrom": {"In": [[10.79, 2.65, 2.17], [0.12, 7.77, 9.93], [1.32, 0.6, 10.17], [6.52, 0.87, 8.0], [9.7, 1.82, 7.74], [3.01, 8.78, 10.39], [9.06, 3.18, 4.95], [1.85, 6.12, 2.05], [8.9, 9.71, 8.41], [5.08, 7.37, 2.52], [8.98, 7.89, 2.99], [10.32, 4.46, 10.41], [6.53, 9.32, 5.15], [6.36, 7.79, 7.92], [4.41, 3.92, 2.5], [9.5, 10.75, 4.55], [2.91, 2.36, 7.63], [2.59, 3.98, 10.61], [7.09, 5.62, 5.09], [3.27, 0.76, 2.38], [10.46, 7.89, 6.18], [2.29, 5.92, 7.8], [7.48, 4.54, 2.17], [9.64, 10.43, 0.92], [4.92, 6.23, 10.3], [6.29, 9.74, 0.25], [1.46, 9.02, 2.65], [7.18, 4.15, 7.96], [1.65, 3.03, 4.8], [6.7, 1.06, 2.72], [5.75, 2.53, 5.38], [4.87, 1.71, 10.68], [3.9, 5.22, 5.26], [8.15, 2.2, 10.64], [7.9, 7.0, 10.71], [1.2, 10.64, 7.05]], "O": [[10.64, 4.0, 3.82], [2.31, 10.45, 0.78], [10.4, 9.86, 2.77], [3.67, 5.41, 1.08], [9.75, 7.86, 8.12], [1.9, 7.52, 9.05], [9.03, 3.49, 9.05], [2.48, 4.07, 6.58], [7.2, 3.5, 4.1], [3.51, 2.58, 1.19], [9.01, 3.63, 1.03], [1.58, 1.86, 3.09], [4.79, 1.52, 6.99], [3.71, 4.97, 9.18], [3.1, 7.58, 3.22], [7.37, 8.7, 9.63], [8.62, 4.89, 6.46], [5.31, 10.82, 9.49], [8.34, 5.96, 3.42], [6.48, 6.03, 0.97], [8.43, 8.63, 1.11], [6.54, 7.37, 5.96], [7.07, 9.83, 7.22], [5.15, 0.26, 1.34], [7.64, 2.25, 6.76], [2.77, 10.17, 3.74], [6.38, 2.64, 9.49], [7.43, 0.18, 4.48], [2.5, 10.23, 8.74], [2.22, 4.99, 3.79], [4.49, 9.56, 6.04], [6.58, 8.59, 3.19], [5.75, 4.48, 6.39], [4.8, 8.19, 0.58], [0.19, 7.21, 3.18], [7.76, 0.47, 0.92], [4.55, 7.98, 8.9], [4.97, 1.06, 3.92], [6.21, 2.92, 1.61], [0.96, 4.33, 0.96], [9.0, 8.68, 4.95], [0.79, 4.68, 8.87], [9.97, 10.78, 6.68], [10.58, 1.44, 0.42], [10.55, 9.82, 10.01], [2.99, 2.11, 9.67], [0.75, 1.4, 8.36], [8.45, 0.73, 9.07], [0.49, 6.07, 6.28], [10.67, 2.92, 6.26], [6.78, 5.98, 9.06], [5.36, 5.57, 3.6], [3.98, 3.29, 4.44], [3.44, 6.85, 6.33], [1.5, 7.83, 0.8], [9.39, 1.63, 3.47], [9.81, 6.38, 10.83], [2.24, 1.22, 5.97], [1.25, 9.01, 5.8]], "Zn": [[3.75, 0.25, 5.21], [0.41, 5.7, 4.38], [10.47, 4.66, 7.25], [3.05, 8.36, 5.16], [4.23, 9.78, 7.97]]}}, "density": {"method": "The volume that VASP's r²SCAN+rVV10 gave after the learned potential's quench.", "known_error": "It was 4% from the measured density (root mean square) in 45 oxide glasses and dense films.", "g_per_cm3": 6.92}, "thermal_conductivity": {"method": "Calculated by the harmonic theory of Allen and Feldman, in r²SCAN+rVV10 without spin, by our plane-wave PAW DFT code. That relaxed the cell's atoms again at its volume, to 0.003 eV/Å, and found its force constants by perturbation theory, at 500 eV and Γ. They were interpolated to 4×4×4 wavevectors, with the long-ranged forces of the Born charges. A mode's diffusivity sums its couplings to the others by the heat flux, and we gave that sum's delta function a Gaussian's standard deviation of 0.98 meV, which is four spacings of the lower half of the modes. The modes have Bose–Einstein statistics, and the structure is frozen at every temperature. Anharmonicity, the long free paths of sound waves, any electrons' heat and a film's interfaces are left out.", "known_error": "It usually reads low, and it failed its check on films. For about 55 bulk oxide glasses at room temperature, it gave a median 0.8 of the measured value, and 0.65 to 1.1 for eight in ten. About a quarter of those were measured as diffusivities, which we multiplied by our own heat capacities. For 19 oxide and nitride films the median was 0.8 too, but that range was 0.5 to 1.6, and it predicted the changes between one laboratory's films no better than assuming none. In–Zn and In–Ga–Zn oxides read 0.45 to 0.75, and no oxide of Hf or Zr could be checked. Other temperatures are nearly unchecked, and the cold values can be much lower still, as Si₃N₄'s was at 100 K.", "at_300_k_w_per_m_k": 0.807, "along_x_y_and_z_at_300_k_w_per_m_k": [0.756, 0.786, 0.88], "by_temperature_w_per_m_k": {"100 K": 0.457, "150 K": 0.599, "200 K": 0.697, "250 K": 0.763, "300 K": 0.807, "400 K": 0.86, "500 K": 0.888, "600 K": 0.905}}, "dielectric_response": {"method": "Perturbation theory in r²SCAN+rVV10 by our DFT code, on a shifted 2×2×2 mesh, with the ions' part from the harmonic modes at Γ. One soft mode can dominate that part in a cell.", "known_error": "These weren't themselves checked against measurements. In 356 oxide cells both constants were a median 2% above those of a method in VASP, whose static constant erred by about 25% against measured oxides. That one was 1.6 to 1.8 times too high for five of nine films with much La or Zr, and only 0.4 to 0.6 of the four highest measured constants, those of Nb₂O₅, SrTa₂O₆, LaLuO₃ and a bismuth borate.", "electronic_dielectric_constant": 4.69, "static_dielectric_constant": 17.9, "mean_born_charges_e": {"In": 3.27, "O": -2.18, "Zn": 2.22}}, "notes_on_the_results": {"remarks": ["3 of the 6 melts showed Bragg peaks at first, and ended amorphous only when cooled again, faster."]}, "run_times": ["r²SCAN+rVV10 relaxation, perturbation theory with a field and Allen–Feldman sums in our DFT code (100 atoms): 808 s on 16 vCPUs (AMD EPYC)."]}